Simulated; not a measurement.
{"material": "A free film of tetragonal (P4₂/nmc) Hf0.5Zr0.5O2 with (101) faces, 6 layers of cations thick, in a 1×2 cell, at its crystal's own lattice, bare", "series": ["A free film of tetragonal (P4₂/nmc) Hf0.5Zr0.5O2 with (101) faces, 6 layers of cations thick, at its crystal's own lattice, bare. What changes is the cell, in which a larger one allows more reconstructions.", "A free film of a compound in the phase tetragonal (P4₂/nmc) with (101) faces, 6 layers of cations thick, in a 1×2 cell, at its crystal's own lattice, bare. What changes is the compound.", "A free film of tetragonal (P4₂/nmc) Hf0.5Zr0.5O2 with (101) faces, in a 1×2 cell, at its crystal's own lattice, bare. What changes is the thickness."], "method": "Plane-wave PAW DFT in VASP 6.6.1, with static nuclei and a 600 eV cutoff, on a neutral periodic film of Hf24Zr24O96 with 14 Å of vacuum and a dipole correction. It was cut from the crystal's r²SCAN+rVV10 structure (indexed on a cell of 3.580, 3.580 and 5.181 Å at 90.0°, 90.0° and 90.0°), with a face of 7.159 × 14.487 Å at 60.4°. Hf and Zr fill alternate planes, which cross the film. Energies are on a 1×1 k-mesh that is shifted off Γ. Levels are on a 2×1 one with Γ, which can miss a band's edge, and so are HSE06's energies, as differences from r²SCAN+rVV10's. One-shot HSE06 is HSE06's energy and levels on r²SCAN+rVV10's orbitals, without self-consistency. There is no vibrational energy, substrate or electrode. The learned potential PET-MAD, with an electrostatic term of ours, relaxed 824 arrangements of a face on 1 cut between the layers of cations, with the inside held, and then 22 whole films. It also relaxed 1 start made from the forms that like films take at another thickness or strain, in a smaller cell or in a like compound, or from its own with Hf and Zr exchanged. With steps from PET-MAD, r²SCAN+rVV10 relaxed 7 structures, and this is the lowest that keeps the phase. The others ended +0.00, +0.00, +0.00, +0.04, +0.04 and -0.13 eV from it. No larger cell was searched, and no other phase unless this film or a like one fell into it. Every atom was free, with no symmetry. The other functionals' values are single points on that structure and on its crystal's. By our own marks, a film keeps its phase if at most a twentieth of its middle layers' bonds break, as few are new, and as vectors they lie within 0.3 Å of the crystal's on average, and keep 40% of the differences between their lengths. A bond that moves by over 1.2 Å counts as broken.", "known_errors": ["r²SCAN+rVV10's bare surface energies, as means over Wulff shapes, against 17 measured on oxides, nearly all by calorimetry on powders: 28% off on average (our mark is 25%), and 7 are too large in size; the changes between them are 79% off (mark 50%), and 37 of 49 go the right way. This missed our marks. The measurements disagree too: monoclinic ZrO2 has 3.45 J/m² by its heat of solution (Radha et al., 2009), and 1.93 by that of adsorbing water (Drazin and Castro, 2015).", "r²SCAN+rVV10's shifts of the outer atoms, against 18 from diffraction on TiO2, Al2O3, MgO and ZnO: 64% off on average (our mark is 40%), and 12 are too large in size; 16 of 18 have the right sign. This missed our marks.", "The crystals' ionisation energies in HSE06, one-shot or self-consistent, against 9 from photoemission on oxides and GaN: 7% off on average (our mark is 10%), and 3 are too large in size; the changes between them are 71% off (mark 50%), and 24 of 27 go the right way. This missed our marks.", "A search with twice the effort, from another seed, found a lower form, by over 0.02 J/m², in 0 of 40 bare films that keep their phase. The largest gain was 0.00 J/m², or 0% of their mean surface energy.", "The records give the forms so found, but a film with no such start may have missed as much.", "In PBEsol, Quantum ESPRESSO's energies for each area differ from VASP's by 1.1% on average, in 82 of our bare films.", "On average over the 306 of our bare Hf0.5Zr0.5O2 films that had both, one-shot HSE06 differs from self-consistent HSE06 by 0.2% in the energy for each area, +0.05 eV (+0.6%) in the ionisation energy and +0.13 eV (+2.4%) in the gap."], "doubts": ["Some of these results are doubtful; see the notes after them."], "thickness_at_the_crystal's_density_nm": 1.77, "r²SCAN+rVV10_phase": "Of the 192 bonds that its middle has as cut, it has broken 0, and it has made 0 new. As vectors they lie 0.07 Å from the crystal's, and have 97% of the differences between their lengths. The coordination there is 6.8. So it keeps its phase. It is only metastable, as another film that was found lies 0.13 eV a cell (3 meV per cation) lower in r²SCAN+rVV10, at the same lattice. Of the 192 bonds that that one's middle has as cut, it has broken 23, and it has made 0 new. As vectors they lie 0.32 Å from the crystal's, and have 107% of the differences between their lengths. The coordination there is 6.6. So it has left its phase, as it was cut. Of the compound's crystals that we calculated, each turned and strained to fit, the nearest to its middle is tetragonal (P4₂/nmc), with the atoms a root-mean-square 0.28 Å off, and the next is polar orthorhombic (Pca2₁), at 0.45 Å. That is no close fit.", "energies": {"about": "The film's energy over that of its crystal, for the area of its two faces, so it's their mean.", "surface_energy_J_per_m2": {"r²SCAN+rVV10": 1.488, "r²SCAN": 1.25, "PBEsol": 1.191, "LDA": 1.423, "one-shot HSE06": 1.14, "spread_as_percent_of_the_main_value": 23}, "the_compound's_usual_phase": "monoclinic (P2₁/c)", "the_film's_energy_over_that_phase's_crystal_meV_per_cation": {"r²SCAN+rVV10": 443.9, "r²SCAN": 407.2, "PBEsol": 385.9, "LDA": 418.3, "one-shot HSE06": 393.3}, "its_own_crystal's_part_of_that_meV_per_cation": {"r²SCAN+rVV10": 94.9, "r²SCAN": 114.1, "PBEsol": 106.6, "LDA": 84.7, "one-shot HSE06": 125.9}}, "r²SCAN+rVV10_stress": {"about": "The film's stress beyond its crystal's, as the mean of its two faces. It's positive where a face would shrink, and x is along the cell's first axis.", "surface_stress_N_per_m": {"xx": 3.29, "yy": 4.63, "xy": -0.01}}, "levels_eV": {"the_top's_vacuum_over_the_bottom's": {"r²SCAN+rVV10": -0.04, "r²SCAN": -0.04, "PBEsol": -0.04, "LDA": -0.03}, "about_the_edges": "Against the vacuum beside each face. The film's own edges are its last filled and first empty levels, wherever in the film they lie. The crystal's edges are those of the bulk, placed by the mean potential at the middle layers' cations, so they leave out surface states and confinement.", "the_film's_own_edges": {"r²SCAN+rVV10": {"top": {"ionisation_energy": 7.26, "electron_affinity": 2.68}, "bottom": {"ionisation_energy": 7.29, "electron_affinity": 2.72}, "gap": 4.57}, "one-shot HSE06": {"top": {"ionisation_energy": 7.99, "electron_affinity": 2.18}, "bottom": {"ionisation_energy": 8.03, "electron_affinity": 2.21}, "gap": 5.82}}, "the_crystal's_edges": {"r²SCAN+rVV10": {"top": {"ionisation_energy": 7.55, "electron_affinity": 2.72}, "bottom": {"ionisation_energy": 7.58, "electron_affinity": 2.76}, "gap": 4.82}, "one-shot HSE06": {"top": {"ionisation_energy": 8.25, "electron_affinity": 2.22}, "bottom": {"ionisation_energy": 8.28, "electron_affinity": 2.25}, "gap": 6.03}}}, "r²SCAN+rVV10_structure": {"about": "Coordinations are Hoppe's effective ones, with their weighted bond lengths. An anion's charge is Bader's, with its hydrogens'. A face's anions are those down to 1.2 Å under its outer layer of cations.", "space_group_within_0.05_A": "Pc", "its_cut_leaves_two_like_faces": true, "the_crystal": {"coordination": 6.7, "bond_A": 2.15, "bader_charge_e": 2.68, "anions": ["16 O on 4 cations at 2.22 Å, -1.34 e"]}, "layers_of_cations_from_the_top": {"coordination": [5.7, 6.8, 6.7, 6.8, 6.9, 5.8], "bond_A": [2.129, 2.144, 2.148, 2.151, 2.152, 2.135], "bader_charge_e": [2.65, 2.68, 2.68, 2.68, 2.68, 2.66]}, "spacings_between_them_A": [2.904, 2.947, 2.94, 2.939, 2.901], "their_changes_from_the_crystal's_percent": [-1.4, 0.1, -0.2, -0.2, -1.5], "each_face's_anions_and_any_foreign_ones_inside": {"top": ["2 O on 2 cations at 2.03 Å, -1.27 e", "8 O on 3 cations at 2.19 Å, -1.34 e", "6 O on 4 cations at 2.20 Å, -1.34 e"], "bottom": ["4 O on 2 cations at 2.08 Å, -1.31 e", "4 O on 3 cations at 2.20 Å, -1.35 e", "8 O on 4 cations at 2.21 Å, -1.34 e"]}, "cell_A": [[7.159, 0.0, 0.0], [7.159, 12.594, 0.0], [0.0, 0.0, 30.6]], "fractional_positions": {"O": "0.5254 0.6602 0.7714; 0.6553 0.1604 0.7714; 0.0947 0.6413 0.7649; 0.1235 0.1414 0.7649; 0.1005 0.8739 0.7595; 0.6526 0.3741 0.7595; 0.6066 0.8772 0.7586; 0.1399 0.3773 0.7586; 0.7382 0.9982 0.7170; 0.7662 0.4983 0.7169; 0.2478 0.9766 0.7155; 0.3000 0.4766 0.7155; 0.7791 0.6969 0.7115; 0.3284 0.1969 0.7115; 0.2783 0.7044 0.7061; 0.8140 0.2045 0.7061; 0.8946 0.8198 0.6746; 0.9670 0.3198 0.6745; 0.4336 0.8087 0.6695; 0.4500 0.3087 0.6695; 0.4463 0.0323 0.6631; 0.9900 0.5324 0.6631; 0.9516 0.0360 0.6602; 0.4774 0.5360 0.6602; 0.0943 0.1532 0.6226; 0.1003 0.6532 0.6226; 0.5934 0.1420 0.6221; 0.6237 0.6420 0.6221; 0.1229 0.8610 0.6146; 0.6563 0.3610 0.6146; 0.6258 0.8637 0.6128; 0.1477 0.3638 0.6128; 0.2504 0.9786 0.5755; 0.2935 0.4786 0.5755; 0.7669 0.9748 0.5744; 0.7846 0.4748 0.5744; 0.7974 0.1931 0.5660; 0.3173 0.6932 0.5660; 0.2981 0.1970 0.5636; 0.8089 0.6971 0.5636; 0.4394 0.3110 0.5268; 0.4395 0.8111 0.5267; 0.9376 0.3073 0.5267; 0.9489 0.8073 0.5267; 0.4658 0.0231 0.5177; 0.9891 0.5231 0.5177; 0.9642 0.0248 0.5165; 0.4872 0.5249 0.5165; 0.5966 0.1390 0.4785; 0.6263 0.6390 0.4785; 0.1038 0.1379 0.4785; 0.1214 0.6379 0.4785; 0.1413 0.3554 0.4698; 0.6489 0.8554 0.4698; 0.6416 0.3569 0.4691; 0.1456 0.8570 0.4691; 0.2817 0.4696 0.4310; 0.2803 0.9696 0.4309; 0.7826 0.4706 0.4309; 0.7773 0.9706 0.4309; 0.8032 0.1864 0.4213; 0.3250 0.6864 0.4212; 0.3020 0.1867 0.4207; 0.8257 0.6867 0.4207; 0.4414 0.2996 0.3822; 0.4603 0.7996 0.3822; 0.9385 0.2998 0.3820; 0.9629 0.7998 0.3820; 0.4832 0.5193 0.3739; 0.9794 0.0192 0.3739; 0.9838 0.5195 0.3737; 0.4781 0.0196 0.3737; 0.6072 0.1319 0.3341; 0.6301 0.6320 0.3341; 0.1301 0.6325 0.3338; 0.1060 0.1325 0.3338; 0.6630 0.8502 0.3251; 0.1375 0.3502 0.3251; 0.6351 0.3509 0.3249; 0.1643 0.8509 0.3248; 0.8036 0.9627 0.2876; 0.7715 0.4628 0.2876; 0.2688 0.4635 0.2872; 0.3050 0.9636 0.2871; 0.8036 0.1816 0.2798; 0.3344 0.6814 0.2798; 0.3063 0.1803 0.2793; 0.8342 0.6804 0.2793; 0.9416 0.2928 0.2376; 0.9740 0.7929 0.2376; 0.4724 0.7936 0.2373; 0.4414 0.2936 0.2373; 0.0116 0.0150 0.2294; 0.4590 0.5147 0.2293; 0.9561 0.5131 0.2286; 0.5191 0.0131 0.2286", "Zr": "0.9359 0.7953 0.7404; 0.9744 0.2953 0.7404; 0.4270 0.7963 0.7389; 0.4813 0.2964 0.7389; 0.7704 0.9641 0.6431; 0.8024 0.4641 0.6431; 0.2737 0.9587 0.6424; 0.3099 0.4587 0.6424; 0.1184 0.1267 0.5465; 0.1293 0.6267 0.5465; 0.6177 0.1237 0.5458; 0.6357 0.6238 0.5458; 0.4602 0.2883 0.4503; 0.4642 0.7883 0.4503; 0.9606 0.2870 0.4499; 0.9664 0.7870 0.4499; 0.7977 0.9504 0.3546; 0.8025 0.4504 0.3546; 0.3022 0.4499 0.3543; 0.2990 0.9499 0.3542; 0.1113 0.1140 0.2604; 0.1619 0.6138 0.2604; 0.6623 0.6118 0.2601; 0.6155 0.1117 0.2601", "Hf": "0.4592 0.5591 0.7361; 0.9235 0.0593 0.7360; 0.4230 0.0433 0.7334; 0.9913 0.5433 0.7333; 0.7886 0.7171 0.6443; 0.2781 0.2171 0.6443; 0.3060 0.7092 0.6393; 0.7765 0.2092 0.6393; 0.1243 0.8783 0.5462; 0.6202 0.3783 0.5462; 0.6333 0.8732 0.5454; 0.1213 0.3732 0.5454; 0.4598 0.0392 0.4501; 0.9628 0.5392 0.4500; 0.9626 0.0376 0.4494; 0.4632 0.5377 0.4494; 0.7862 0.2023 0.3534; 0.3103 0.7022 0.3534; 0.8105 0.7013 0.3531; 0.2880 0.2013 0.3531; 0.6158 0.3679 0.2578; 0.1494 0.8680 0.2578; 0.6489 0.8678 0.2578; 0.1169 0.3677 0.2578"}}, "notes_on_the_results": {"doubts": ["No barrier towards the lower film was calculated, so this one may only rest on a shoulder on the way there."]}, "run_times": ["a crystal's r²SCAN+rVV10 relaxation in VASP, with steps from PET-MAD, 5 runs (12 to 24 atoms): 246 to 776 s each on 16 vCPUs (AMD EPYC, Intel Xeon).", "a search of the faces with the learned potential PET-MAD, 4 runs (72 to 144 atoms): 333 to 1,650 s each on 16 vCPUs (AMD EPYC, Intel Xeon).", "a film's r²SCAN+rVV10 relaxation in VASP, with steps from PET-MAD, 4 runs (72 atoms): 1,359 to 1,833 s each on 16 vCPUs (AMD EPYC).", "a film's r²SCAN+rVV10 relaxation in VASP, with steps from PET-MAD, 11 runs (144 atoms): 960 to 2,763 s each on 32 vCPUs (AMD EPYC, Intel Xeon).", "relaxations with the learned potential PET-MAD, 2 runs (72 to 144 atoms): 68 to 141 s each on 8 vCPUs (AMD EPYC).", "a film's single points in VASP, in r²SCAN+rVV10, r²SCAN, PBEsol and the LDA, with Bader's charges by critic2 (144 atoms): 3,817 s on 32 vCPUs (AMD EPYC).", "a film's one-shot HSE06 single point in VASP, after one in r²SCAN+rVV10 (144 atoms): 2,671 s on 32 vCPUs (AMD EPYC).", "a crystal's single points in VASP, in r²SCAN+rVV10, r²SCAN, PBEsol and the LDA, with Bader's charges by critic2 (24 atoms): 556 s on 8 vCPUs (Intel Xeon).", "a crystal's one-shot HSE06 single point in VASP, after one in r²SCAN+rVV10 (24 atoms): 229 s on 16 vCPUs (Intel Xeon).", "a crystal's single points in VASP, in r²SCAN+rVV10, r²SCAN, PBEsol and the LDA, with Bader's charges by critic2, 2 runs (12 atoms): 192 to 322 s each on 16 vCPUs (AMD EPYC).", "a crystal's one-shot HSE06 single point in VASP, after one in r²SCAN+rVV10, 2 runs (12 atoms): 203 to 210 s each on 8 vCPUs (AMD EPYC)."]}